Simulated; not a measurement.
{"title": "Selective deposition: HfCl₄ [hafnium tetrachloride] on a layer of the inhibitor BuCN [pentanenitrile] on bare W(110)", "layer": {"each_molecule_binds_by": "BuCN → C₅H₈N* + ½ H₂", "molecules_in_the_full_cell": 4, "molecules_per_nm2": 2.7, "note": "The layer is taken as given here, whether or not it would form and last at a process's temperature."}, "notation": "A star marks what is bound to the surface, and an inhibitor's group is written as its formula in square brackets.", "series": [{"series": "Selective deposition: HfCl₄ [hafnium tetrachloride] on a layer of BuCN [pentanenitrile] on each surface", "what_changes": "the surface"}, {"series": "Selective deposition: each precursor on a layer of BuCN [pentanenitrile] on bare W(110)", "what_changes": "the precursor"}, {"series": "Selective deposition: HfCl₄ [hafnium tetrachloride] on a layer of each inhibitor on bare W(110)", "what_changes": "the inhibitor"}], "method": {"slab": "The slab was cut from the bulk crystal, with 4 atomic layers. The lowest 2 are held at the bulk's places. Its pattern was then repeated in a wider cell. Learned potentials proposed the layer's packing. For this record DFT relaxed all but the 42 held atoms of the slab's 140 (W₈₄C₂₀H₃₂N₄), in a periodic cell of 12.94 by 12.94 Å at 118° (1.48 nm²) that is 27.5 Å high. Those atoms and that height are the full layer's.", "dft": "Plane-wave PAW DFT, with a cutoff of 510 eV (around which the plane waves fade out), a 2×2 mesh of k-points shifted from Γ by 0.5 and 0.5 of a step, Gaussian smearing of 0.2 eV and a dipole correction. Each gas is one molecule in a box, at the same cutoff. Structures were converged on r²SCAN+rVV10's own forces, to 0.05 eV/Å, or at worst 0.1, unless a doubt says otherwise, by our optimiser, in which a learned potential only chooses the next point. Each energy is then a single point with a search for lower electronic states, magnetic ones included. The values in optB88-vdW and rev-vdW-DF2 are such single points on r²SCAN+rVV10's structures, and not those methods' own minima or saddles.", "search": "The structures were proposed by the potential PET-MAD (PET-MAD-S 1.6, learned from r²SCAN without spin), with D3(BJ) added. For binding, the whole precursor was dropped on the layer from up to 32 starts, and the lowest were briefly annealed with the layer. A reaction's own start counts as bound too, unless the potential's way in to it has a hump that would hinder it. A lower start behind such a hump is noted, or listed as a reaction if it binds by over 1.8 eV. Each search's energies count from the lowest, in DFT, of a few forms of the layer alone, among them any lower one that it had itself made. These reactions were searched, unless a note says otherwise: the sort that is fastest on the clean face and up to two others, at the roomiest places that the layer leaves, and the likeliest of a few sorts of attack on the inhibitor. For each, the precursor was lowered into the layer from up to 32 starts, held with its bonds half made, and annealed. The lowest structures were climbed to saddles, or scanned along those bonds. Where the top was low, the precursor was also drawn back out by stages, to look for a higher point on its way in. DFT then converged the best path's top and its products, but didn't follow the path between them. A saddle has a negative curvature in DFT along the reacting bonds, and may have soft unstable motions besides. Where none was reached, the top is a structure that springs held, without the springs' energy, which can lie above or below the true saddle. Where the way in has a top too, the values are for the one whose free energy at 500 K is estimated to be higher, and each rate takes whichever is higher by its own method and temperature. A second learned potential also annealed some of the best structures, and its structure is used where DFT found that clearly lower. A lower pose or path, or another reaction altogether, may exist.", "states": "All of these are r²SCAN+rVV10's, unless a key names another method. An atom's number is its place in the cell, and a bonded neighbour is any atom within about 1.3 times the sum of the covalent radii, which at a saddle can be a mere contact. Energies count from the surface before the step, with any arriving gas far away. The dipole is the whole cell's, and is positive where its positive end is on top. The room above a site is the mean distance to the inhibitors' nearest heavy atom from points 1.5, 3 and 4.5 Å above it, each counted up to 6 Å. Positions are those of the precursor and the atoms that hold it, with the vacuum along +z.", "rates": "Rates are by transition-state theory, from each named method's energies on r²SCAN+rVV10's structures, with a value for each temperature. The spread is the range of the methods' logarithms. rev-vdW-DF2 and optB88-vdW are close kin, so their agreement shows little. Gases are ideal, with their translation, rigid rotation, symmetry number and spin. Vibrations from the clean face are r²SCAN+rVV10's harmonic ones for the same sort of state without the inhibitor, so they leave out any entropy that crowding takes. Estimated vibrations come from a rule of ours, which turns a gas's rigid motions into soft vibrations and is fitted to calculated ones, so their prefactors are only typical ones. On 919 calculated states, most of them outside that fit, it misses the free energy's thermal part by 12% on average (about 13-fold in a rate at 280 °C), and by far more with bulky ligands, so it's shifted to match a like calculated state where there is one. Every site is taken to cover 0.2 nm², to match the calculated one, to ignore its neighbours and to trap each molecule that strikes it while it's empty. Desorption follows from that by detailed balance. “At once” marks a constant over kT/h, about 10¹³ s⁻¹, where this theory fails and no spread is given. A reaction's rate is how fast an unreacted site is converted for good, if that were its only reaction. A product can fall back until its by-product leaves, or until a further step uses it up, which is assumed to take a second. Only the time that a site spends unreacted is counted, so a rate can exceed that step's. The rate includes the wait for a molecule, so it can't exceed the collisions, and methods that all reach that limit may still differ on the barrier. Tunnelling, other conformers and a weakly bound molecule's free gliding are left out, so the spread isn't the whole error. These are single steps on an ideal face, and not rates of growth. An unbonded top on the way in has a loose molecule's estimate, plus 0.14 eV at 500 K, which is the mean excess of six such tops' own vibrations on oxides."}, "known_errors": ["This method's transition states missed our check against measurements: r²SCAN+rVV10 put 18 of 19, mostly of small molecules on silicon and metals, lower against the gas than experiments do, and was off by 0.38 eV on average (76% of their mean size, or 3.7 decades in a rate at 250 °C), and rev-vdW-DF2 by 0.30 eV (59%). A second check judged r²SCAN+rVV10's mean errors by pass marks that we fixed beforehand. Its measurements are mostly of small molecules, and its desorptions mostly of weakly bound ones, near 200 K. The 55 free-energy barriers to desorption from metals were 22% off, mostly too high, which passes, but is no better than guessing one value for all (rev-vdW-DF2 was 30% off, mostly too low, and misses). Without Au and Ag r²SCAN+rVV10's error is 32%, which would miss. The 31 on bare oxides and graphite were 18% off, which passes (rev-vdW-DF2 was 29% off, and misses). The 20 prefactors of desorption were 1.5 decades off, mostly too high, which only just passes, but is no better than guessing one value for all. The 16 free-energy barriers to a first reaction on metals were 26% off, mostly too low, which misses (rev-vdW-DF2 was 26% off, mostly too low, and misses). The 14 free-energy barriers to a layer's decomposition on metals were 51% off, mostly too high, which misses, and is no better than guessing one value for all (rev-vdW-DF2 was 50% off, and misses). The worst was four times too high, in a perfect layer that left its fragments no free site, and 3 more layers gave no value. The 10 chances that a precursor reacts at a collision were 4.2 decades off, too high in 8, which misses, and is no better than guessing one value for all (rev-vdW-DF2 was 4.0 decades off, too high in 8, and misses). About half of those references are our estimates from the dose that saturates a face, whereas the calculation is for its best site. The 12 chances that H₂ or CH₄ reacts at a collision with a metal were 1.6 decades off, too high in 12, which passes (rev-vdW-DF2 was 1.0 decades off, too high in 10, and passes). The 43 full layers' densities were 27% off, which misses. On metals the outcome was right for 42 of 43 molecules that react on heating, and 18 of 27 that leave whole, which misses. Another 5 of its slowest cases hadn't ended. No rate was checked for a precursor of Mo, Ru or Hf, on a native oxide, or for any precursor on a layer.", "The layer is one packing in a small periodic cell, on an ideal slab, and a missing molecule repeats in every cell. A real layer has a range of gaps, and boundaries and dirt, and can spread aside to make room. A co-reactant can also change it, as by hydrolysing a silane's remaining ligands. So these numbers don't say whether a real film grows. No barrier in a layer has been checked against a measurement.", "Forty cases on layers were searched again, from another seed and with twice the effort. In r²SCAN+rVV10, 76 bound states moved by 0.06 eV on average (5% of the binding), and three were lower by 0.2 to 0.9 eV. 126 reactions' tops moved by 0.15 eV (13% of their mean distance from the gas's level): 12 were lower by 0.2 to 1.3 eV, and 14 higher by 0.2 to 1.0. So the fastest rate at 250 °C moved over a hundredfold on 17 of 75 faces. Both searches share their potentials and their rules for sites, and can miss the same path.", "Outside the rates, energies are electronic ones, extrapolated to no smearing, with no zero-point, thermal or entropy terms and no spin–orbit coupling. They hold for this slab and coverage, and the slab's size wasn't varied for this case.", "These are calculated steps on ideal slabs, and no forecast of whether or where a film grows, even where the methods agree. A rule that we built on such steps called 22 of 50 published cases of selective deposition rightly (44%), where always saying “no selectivity” gets 25."], "on_the_full_layer": {"the_layer_alone": {"room_above_the_roomiest_site_Å": 2.5, "work_function_eV": 3.4, "dipole_e_Å": 1.35}, "binding": {"doubts": ["Some of these results are doubtful; see the notes after them."], "value": {"quantity": "adsorption energy of the whole precursor, which is negative where it binds", "eV": {"r²SCAN+rVV10": -0.53, "optB88-vdW": -0.63, "rev-vdW-DF2": -0.45}, "agreement": "The slab's 3 methods with dispersion agree on the sign, and span 0.18 eV, or 34% of r²SCAN+rVV10's value."}, "held_by": "no bond or hydrogen bond, going by distances", "shortest_distances_Å": {"its Cl to an inhibitor's H": 2.88}, "height_of_its_Hf_above_the_undisturbed_layer's_highest_heavy_atom_Å": 2.5, "bader_charge_of_the_bound_molecule_e": -0.03, "notes_on_the_results": {"doubts": ["The whole precursor also has a lower state between the inhibitors. In r²SCAN+rVV10 it lies at -0.83 eV from the gas, and a held structure on that way in at -0.30. The rates don't wait in it, and so may be too high where it's cool."]}}, "reactions": [{"sort": "scission of its Hf–Cl bond", "equation": "HfCl₄ → HfCl₃* + Cl*"}, {"sort": "an attack at the N that anchors the inhibitor, with a ligand going to the face's W", "equation": "[C₅H₈N]* + HfCl₄ → Cl* + [C₅H₈N]HfCl₃*", "outcome": "Its products didn't keep their bonds as DFT relaxed them."}], "rates": {"celsius": [150, 250, 350], "gas_pressure_Pa": 10, "log10_collisions_with_a_site_per_second": [4.2, 4.1, 4.1], "the_whole_molecule": {"vibrations": "estimated", "entropy_of_adsorption_J_per_mol_K_at_250_C_and_1_bar": -164, "desorption": {"log10_prefactor_per_second_at_250_C": 16.5, "arrhenius_activation_energy_eV_at_250_C": {"r²SCAN+rVV10": 0.42, "optB88-vdW": 0.51}, "log10_rate_constant_per_second": {"r²SCAN+rVV10": [11.5, 12.5, 13.1], "rev-vdW-DF2": [12.5, "at once", "at once"], "optB88-vdW": [10.4, 11.5, 12.3], "spread": [2.1, null, null]}}, "log10_share_of_sites_taken_if_it_did_not_react": {"r²SCAN+rVV10": [-7.3, -8.3, -9.0], "rev-vdW-DF2": [-8.3, -9.2, -9.7], "optB88-vdW": [-6.2, -7.4, -8.2], "spread": [2.1, 1.8, 1.5]}}, "reactions": [{"equation": "HfCl₄ → HfCl₃* + Cl*"}]}}, "on_the_layer_with_one_molecule_missing": {"the_layer_alone": {"room_above_the_roomiest_site_Å": 4.3, "work_function_eV": 3.47, "dipole_e_Å": 1.3}, "binding": {"value": {"quantity": "adsorption energy of the whole precursor, which is negative where it binds", "eV": {"r²SCAN+rVV10": -2.48, "optB88-vdW": -2.17, "rev-vdW-DF2": -2.15}, "agreement": "The slab's 3 methods with dispersion agree on the sign, and span 0.33 eV, or 13% of r²SCAN+rVV10's value."}, "held_by": "bonding of its Hf to the face's W and bonding of its Cl to the face's W", "shortest_distances_Å": {"its Cl to the face's W": 2.53, "its Hf to the face's W": 2.84}, "height_of_its_Hf_above_the_undisturbed_layer's_highest_heavy_atom_Å": -0.7, "bader_charge_of_the_bound_molecule_e": -0.73}, "reactions": [{"sort": "scission of its Hf–Cl bond", "equation": "HfCl₄ → HfCl₃* + Cl*", "outcome": "Its products didn't keep their bonds as DFT relaxed them."}], "not_searched": ["No further reaction was searched, since in the learned potential the precursor reacts freely with the face itself."], "rates": {"celsius": [150, 250, 350], "gas_pressure_Pa": 10, "log10_collisions_with_a_site_per_second": [4.2, 4.1, 4.1], "the_whole_molecule": {"vibrations": "estimated", "entropy_of_adsorption_J_per_mol_K_at_250_C_and_1_bar": -200, "desorption": {"log10_prefactor_per_second_at_250_C": 18.3, "arrhenius_activation_energy_eV_at_250_C": {"r²SCAN+rVV10": 2.42, "rev-vdW-DF2": 2.09, "optB88-vdW": 2.11}, "log10_rate_constant_per_second": {"r²SCAN+rVV10": [-10.6, -5.0, -1.3], "rev-vdW-DF2": [-6.6, -1.8, 1.4], "optB88-vdW": [-6.8, -2.0, 1.3], "spread": [4.0, 3.2, 2.7]}}, "log10_share_of_sites_taken_if_it_did_not_react": {"r²SCAN+rVV10": [0.0, 0.0, 0.0], "rev-vdW-DF2": [0.0, 0.0, 0.0], "optB88-vdW": [0.0, 0.0, 0.0], "spread": [0.0, 0.0, 0.0]}}}, "notes_on_the_results": {"doubts": ["No reaction with lasting products was found, which doesn't show that there is none."]}}, "run_times": ["annealing of the layer with the learned potential PET-MAD and D3(BJ), 2 runs (126 to 140 atoms): 453 to 486 s each on 16 vCPUs (AMD EPYC).", "search for the precursor's poses on the layer with the learned potential PET-MAD and D3(BJ), 2 runs (131 to 145 atoms): 501 to 606 s each on 16 vCPUs (Intel Xeon).", "search for the precursor's reaction in the layer with the learned potential PET-MAD and D3(BJ), 3 runs (131 to 145 atoms): 1,198 to 3,274 s each on 16 vCPUs (AMD EPYC, Intel Xeon).", "r²SCAN+rVV10 relaxation of a molecule in the DFT code, with the learned potential PET-MAD choosing the steps (5 atoms): 25 s on 8 vCPUs (AMD EPYC).", "r²SCAN+rVV10 single point of a molecule in the DFT code, with a search for lower electronic states (5 atoms): 30 s on 8 vCPUs (AMD EPYC).", "r²SCAN+rVV10 relaxation, with the learned potential PET-MAD choosing the steps, 11 runs (126 to 145 atoms): 145 to 734 s each on 16 vCPUs (AMD EPYC, Intel Xeon).", "anneals by molecular dynamics, and relaxations with a learned potential, and not DFT, 6 runs (131 to 145 atoms): 149 to 207 s each on one shared H100.", "r²SCAN+rVV10 single point, with a search for lower electronic states, 10 runs (126 to 145 atoms): 818 to 3,769 s each on 16 vCPUs (AMD EPYC, Intel Xeon).", "r²SCAN+rVV10 held relaxation, with the learned potential PET-MAD choosing the steps (145 atoms): 1,192 s on 16 vCPUs (Intel Xeon).", "r²SCAN+rVV10 search for a saddle in the DFT code, with the learned potential PET-MAD choosing the steps, 2 runs (131 to 145 atoms): 677 to 957 s each on 16 vCPUs (AMD EPYC, Intel Xeon).", "rev-vdW-DF2 single point, with a search for lower electronic states, 10 runs (126 to 145 atoms): 441 to 1,850 s each on 16 vCPUs (AMD EPYC, Intel Xeon).", "optB88-vdW single point, with a search for lower electronic states, 10 runs (126 to 145 atoms): 378 to 1,396 s each on 16 vCPUs (AMD EPYC, Intel Xeon).", "rev-vdW-DF2 single point of a molecule in the DFT code, with a search for lower electronic states (5 atoms): 24 s on 8 vCPUs (AMD EPYC).", "optB88-vdW single point of a molecule in the DFT code, with a search for lower electronic states (5 atoms): 24 s on 8 vCPUs (AMD EPYC)."]}